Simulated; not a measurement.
{"formula": "C30H24Cl2CuN4O2", "space_group": "P-1", "property": "orbital make-up of the electronic states", "method": {"name": "r²SCAN+rVV10, with Löwdin's projections of the states", "program": "our DFT code", "known_error": "In our tests on 61 crystals, our DFT code and VASP agreed within 0.05 eV on a centre and 1 point on a share nine times in ten, but another choice of orbitals often changes a share by 10 to 60% of itself, and typically moves a centre by 0.1 eV, or by 0.3 for an early metal's d and 0.7 for a metal's p."}, "notes": ["Our DFT code projects the states on free atoms' orbitals, made orthogonal by Löwdin's method, and our own script averages over energy, so counts and shares are approximate.", "A shell's centre is the mean energy of the middle 80% of its filled states, over all its element's atoms, and its marks are the means around their 10% and 90% points. Its count includes its share of the bonds, so a formally empty shell has one too.", "Energies are from the valence-band top, and states are counted down to −12 eV. A shell may have gaps between its marks, so its centre is a mean and needn't be a level. Weight in a distant band can pull a mark far out, and the centre too.", "The shares of the highest filled and the lowest empty state are means over any states that are degenerate with them. Those within 0.3 eV can differ, since a flatter band nearby can outweigh that state.", "The rest of the states lies in shells that aren't named, such as most elements' outer s, or in no orbital, as between the atoms. Most metals' empty p shells aren't projected on, so their neighbours' counts and shares take in part of that weight.", "The remaining notes are on the crystal's structure and ground state.", "r²SCAN binds monovalent Cu in halides too weakly against divalent Cu and the metal, by 0.3 to 0.5 eV for each Cu atom in our tests against measurement. So it makes the real CuCl, CuBr and CuI unstable, and halides with less Cu too stable.", "Without a U, the gap in r²SCAN+rVV10 of a compound with moments on an open d shell can be several times too narrow.", "r²SCAN+rVV10 can choose the wrong magnetic order, or give one to a crystal that really has none."], "caution": "Some of these results are doubtful; see the notes after them.", "structure": {"cell": {"a": 7.996, "b": 9.058, "c": 9.518, "alpha": 75.15, "beta": 75.93, "gamma": 80.5}, "sites": [["N", "2i", 0.1043, 0.8254, 0.139], ["N", "2i", 0.2046, 0.5327, 0.9442], ["H", "2i", 0.05, 0.223, 0.3574], ["H", "2i", 0.1099, 0.2365, 0.5993], ["H", "2i", 0.1137, 0.5336, 0.7588], ["H", "2i", 0.1922, 0.347, 0.8556], ["H", "2i", 0.2242, 0.8625, 0.6485], ["H", "2i", 0.2806, 0.5717, 0.383], ["H", "2i", 0.3398, 0.4774, 0.7433], ["H", "2i", 0.3793, 0.9278, 0.1729], ["H", "2i", 0.3961, 0.2431, 0.0118], ["H", "2i", 0.4413, 0.937, 0.4129], ["H", "2i", 0.4474, 0.3133, 0.4293], ["H", "2i", 0.5102, 0.1562, 0.2412], ["Cu", "1a", 0, 0, 0], ["C", "2i", 0.0103, 0.8003, 0.406], ["C", "2i", 0.0449, 0.807, 0.5401], ["C", "2i", 0.1246, 0.6744, 0.9597], ["C", "2i", 0.1328, 0.8426, 0.2754], ["C", "2i", 0.1553, 0.6957, 0.1036], ["C", "2i", 0.2001, 0.8555, 0.5434], ["C", "2i", 0.2127, 0.4682, 0.8182], ["C", "2i", 0.2474, 0.5537, 0.1699], ["C", "2i", 0.2792, 0.4594, 0.0667], ["C", "2i", 0.2866, 0.8949, 0.2762], ["C", "2i", 0.3062, 0.5012, 0.3022], ["C", "2i", 0.3198, 0.8994, 0.4116], ["C", "2i", 0.3727, 0.3162, 0.0904], ["C", "2i", 0.3994, 0.3564, 0.3276], ["C", "2i", 0.4336, 0.267, 0.2224], ["O", "2i", 0.0402, 0.7659, 0.8783], ["Cl", "2i", 0.2703, 0.0541, 0.8672]], "relaxed_in": "r²SCAN+rVV10", "starting_structure": "a measured one from the Crystallography Open Database"}, "values": {"filled_shells": {"N 2p": {"electrons_per_atom": 3.3, "centre_eV": -5.91, "lower_mark_eV": -10.4, "upper_mark_eV": -1.4}, "H 1s": {"electrons_per_atom": 0.7, "centre_eV": -6.07, "lower_mark_eV": -9.9, "upper_mark_eV": -3.6}, "Cu 3d": {"electrons_per_atom": 9.3, "centre_eV": -2.25, "lower_mark_eV": -4.2, "upper_mark_eV": -0.9}, "C 2p": {"electrons_per_atom": 2.7, "centre_eV": -5.4, "lower_mark_eV": -9.8, "upper_mark_eV": -1.5}, "O 2p": {"electrons_per_atom": 4.6, "centre_eV": -4.38, "lower_mark_eV": -7.5, "upper_mark_eV": -1.5}, "Cl 3p": {"electrons_per_atom": 5.6, "centre_eV": -1.82, "lower_mark_eV": -3.6, "upper_mark_eV": -0.9}}, "shares_within_0.3_eV_of_the_valence_band_top_percent": {"Cl 3p": 33, "Cu 3d": 24, "C 2p": 19, "N 2p": 16, "O 2p": 1, "the rest": 7}, "shares_within_0.3_eV_of_the_conduction_band_bottom_percent": {"C 2p": 46, "N 2p": 24, "Cu 3d": 12, "O 2p": 7, "Cl 3p": 6, "H 1s": 1, "the rest": 4}, "shares_of_the_highest_filled_state_percent": {"Cl 3p": 33, "Cu 3d": 24, "C 2p": 20, "N 2p": 16, "O 2p": 1, "the rest": 7}, "shares_of_the_lowest_empty_state_percent": {"C 2p": 58, "N 2p": 28, "O 2p": 9, "Cl 3p": 1, "the rest": 3}, "other_spins_edge_below_the_valence_band_top_eV": 0.61, "other_spins_edge_above_the_conduction_band_bottom_eV": 0.02, "top_and_bottom_have_opposite_spins": false}, "ground_state": {"method": "r²SCAN+rVV10", "program": "our DFT code", "energy_above_hull_meV_per_atom": 224, "magnetic_order": "ferromagnetic", "kind_of_order_is_decided_in_this_method": false}, "notes_on_the_results": {"notes": ["What a shell has below the lowest energy that is counted, as in the 2s bands of N, O and F, is left out, so its count can be short. That limit may run through a band here, so the marks and centres of N 2p may depend on it.", "The remaining notes are on the crystal's structure and ground state.", "The magnetic order is undecided, since the lowest states are too close to rank with confidence. The spins lie 8.0 Å or more apart and hardly couple, so they would be paramagnetic at all but the lowest temperatures.", "The gap depends on the order: in r²SCAN+rVV10 and on the same k-points, another state, with opposed spins and no net moment, has a gap that is 0.08 eV wider."]}, "run_times": {"this_property": ["Our DFT code, r²SCAN+rVV10 single point with density of states (63 atoms, 36 k-points, 392-point k-mesh for the density of states, spin-polarised): 4.8 min on 16 vCPUs (AMD EPYC)."]}}